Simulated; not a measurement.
{"formula": "LiCuO", "space_group": "I4/mmm", "property": "phonon spectrum", "method": {"name": "harmonic phonons by finite displacements in r²SCAN", "program": "The DFT code for the forces and phonopy 4.13 for the interpolation, with our own scripts for the force constants and sums", "known_error": "In our tests of r²SCAN on insulators without moments, the highest optical frequency at Γ, without any longitudinal shift, was typically 1.3% from the measured one (91 crystals) and the entropy at 298 K 1.2% (62), with nine in ten within about 6 and 4%, but one soft polar mode was 30% too low."}, "notes": ["The force constants are from frozen waves at 4 distinct wavevectors, on a superlattice that is at least 7 Å across.", "The LO–TO splitting is from Born charges and ε∞ found by perturbation theory with r²SCAN.", "The optical frequencies at Γ are without the shift of the longitudinal modes.", "On a superlattice under 10 Å across the displacements may be off by 5% or more, since it has few of the long waves on which they rest.", "The sums over the modes are given whether or not the crystal survives to each temperature, and leave out anharmonicity and thermal expansion.", "An instability between the calculated wavevectors could be missed, as could a weak one to a uniform strain.", "The Debye temperature is that of a Debye spectrum with the same mean frequency, and can lie far from the usual one, which rests on the sound waves.", "The dispersion's lines are in the reciprocal axes of the conventional cell, and run from Γ up to the wave that doubles the primitive cell. A point with * is interpolated, which is least sure for the lowest branches, and can make a real mode imaginary. At ζ = 0 the longitudinal modes have their shift for that direction. On a superlattice under 10 Å across, a low mode with * can be off by half or more, as one was in our test of HfVGe.", "Wavevectors q are in the reciprocal axes of the conventional cell. After ≡ comes the shortest equivalent one.", "The remaining notes are on the crystal's structure and ground state.", "r²SCAN puts Cu's and Ag's filled d levels too high, so such a compound's gap is typically 0.8 to 1.5 eV too narrow, and can close."], "structure": {"cell": {"a": 8.394, "c": 3.824}, "sites": [["Li", "8i", 0.3518, 0, 0], ["Cu", "8h", 0.3412, 0.3412, 0], ["O", "8j", 0.1904, 0.5, 0]], "relaxed_in": "r²SCAN", "starting_structure": "a measured one from the Crystallography Open Database"}, "values": {"has_imaginary_modes": false, "highest_frequency_cm-1": 676, "optical_frequencies_at_gamma_cm-1": [98, 98, 98, 120, 127, 140, 147, 161, 161, 236, 270, 276, 276, 329, 329, 330, 365, 365, 369, 401, 465, 528, 543, 543, 548, 548, 562, 570, 579, 588, 588, 594, 627], "highest_longitudinal_frequency_at_gamma_cm-1": 654, "frequencies_at_zone_boundary_cm-1": {"q = (1/2, 1/2, 0)": [53, 68, 82, 90, 101, 106, 111, 123, 141, 176, 180, 190, 203, 244, 265, 298, 318, 323, 349, 363, 367, 372, 401, 466, 499, 524, 545, 551, 555, 575, 582, 585, 595, 600, 610, 671], "q = (1/2, 0, 1/2)": [82, 86, 88, 95, 100, 103, 113, 143, 145, 166, 184, 190, 297, 302, 321, 321, 324, 324, 341, 355, 373, 384, 405, 406, 521, 530, 539, 539, 542, 557, 562, 573, 590, 604, 631, 638], "q = (0, 0, 1) ≡ (1, 0, 0)": [97, 101, 101, 105, 108, 108, 118, 125, 147, 150, 193, 195, 195, 262, 274, 274, 307, 307, 361, 361, 365, 370, 403, 470, 500, 519, 540, 546, 546, 548, 548, 597, 610, 632, 632, 676]}, "dispersion_cm-1": {"(ζ, 0, 0)": {"ζ = 0": [0, 0, 0, 98, 98, 98, 120, 127, 140, 147, 161, 161, 236, 270, 276, 276, 329, 330, 336, 365, 369, 396, 401, 465, 528, 543, 544, 548, 548, 562, 570, 579, 588, 594, 627, 654], "ζ = 1/2*": [51, 75, 97, 99, 102, 102, 123, 130, 136, 152, 178, 185, 191, 266, 274, 275, 321, 326, 351, 364, 368, 373, 405, 468, 511, 523, 533, 548, 548, 553, 579, 595, 596, 612, 619, 668], "ζ = 1": [97, 101, 101, 105, 108, 108, 118, 125, 147, 150, 193, 195, 195, 262, 274, 274, 307, 307, 361, 361, 365, 370, 403, 470, 500, 519, 540, 546, 546, 548, 548, 597, 610, 632, 632, 676]}, "(ζ, ζ, 0)": {"ζ = 0": [0, 0, 0, 98, 98, 98, 120, 127, 140, 147, 161, 161, 236, 270, 276, 276, 329, 330, 336, 365, 369, 396, 401, 465, 528, 543, 544, 548, 548, 562, 570, 579, 588, 594, 627, 654], "ζ = 1/4*": [34, 36, 82, 96, 99, 104, 110, 125, 138, 156, 171, 174, 217, 258, 268, 289, 326, 330, 341, 364, 369, 380, 402, 466, 514, 526, 546, 547, 550, 573, 579, 586, 594, 597, 612, 664], "ζ = 1/2": [53, 68, 82, 90, 101, 106, 111, 123, 141, 176, 180, 190, 203, 244, 265, 298, 318, 323, 349, 363, 367, 372, 401, 466, 499, 524, 545, 551, 555, 575, 582, 585, 595, 600, 610, 671]}, "(0, 0, ζ)": {"ζ = 0": [0, 0, 0, 98, 98, 98, 120, 127, 140, 147, 161, 161, 236, 270, 276, 276, 329, 329, 330, 365, 365, 369, 401, 465, 543, 543, 548, 548, 562, 570, 579, 588, 588, 594, 597, 627], "ζ = 1/2*": [88, 88, 90, 91, 93, 93, 116, 143, 147, 174, 183, 183, 301, 301, 317, 324, 325, 325, 336, 372, 373, 373, 404, 406, 526, 526, 535, 542, 543, 543, 565, 589, 603, 606, 606, 644], "ζ = 1": [97, 101, 101, 105, 108, 108, 118, 125, 147, 150, 193, 195, 195, 262, 274, 274, 307, 307, 361, 361, 365, 370, 403, 470, 500, 519, 540, 546, 546, 548, 548, 597, 610, 632, 632, 676]}}, "density_of_states": {"bin_width_cm-1": 40, "percent_of_modes": [0, 2, 17, 7, 8, 1, 3, 7, 11, 6, 4, 1, 2, 14, 10, 5, 2]}, "mean_frequency_cm-1": 344, "mean_frequency_by_element_cm-1": {"Li": 407, "Cu": 168, "O": 457}, "debye_temperature_of_the_mean_frequency_K": 660, "widest_gap_cm-1": 29, "branch_groups": [{"branches": 24, "range_cm-1": [0, 470], "kinetic_energy_percent": {"Cu": 46, "Li": 35, "O": 20}}, {"branches": 12, "range_cm-1": [499, 676], "kinetic_energy_percent": {"O": 61, "Li": 31}}], "zero_point_energy_meV_per_atom": 64.0, "vibrational_free_energy_meV_per_atom": {"50 K": 64, "100 K": 62, "200 K": 52, "298 K": 34, "600 K": -56, "1000 K": -231}, "vibrational_entropy_J_per_K_mol_atoms": {"50 K": 1.6, "100 K": 5.6, "200 K": 13.7, "298 K": 20.6, "600 K": 35.7, "1000 K": 47.9}, "isochoric_heat_capacity_J_per_K_mol_atoms": {"50 K": 3.6, "100 K": 8.2, "200 K": 15.4, "298 K": 19.3, "600 K": 23.2, "1000 K": 24.3}, "isochoric_specific_heat_at_298_K_J_per_g_K": 0.67, "mean_on_site_force_constant_N_per_m": {"Li": 73, "Cu": 182, "O": 221}, "rms_displacement_along_one_axis_at_298_K_Å": {"Li": 0.11, "Cu": 0.099, "O": 0.086}, "rms_displacement_along_one_axis_at_0_K_Å": {"Li": 0.082, "Cu": 0.047, "O": 0.055}, "rms_displacement_by_axis_at_298_K_Å": {"Li": {"c": 0.099, "perpendicular to c": 0.115}, "Cu": {"c": 0.114, "perpendicular to c": 0.091}, "O": {"c": 0.094, "perpendicular to c": 0.081}}}, "ground_state": {"method": "r²SCAN", "program": "dft", "energy_above_hull_meV_per_atom": 0, "magnetic_order": "none"}, "notes_on_the_results": {"notes": ["The zone's boundary is listed only where a wave doubles the cell. The softest mode there has 67% of its kinetic energy on Cu and 23% on O, and moves the atoms mostly along c. Cu moves furthest."]}, "run_times": {"this_property": ["r²SCAN single point, 7 runs (12 atoms, 192 k-points): 10 to 29 s each on 4 vCPUs (AMD EPYC), summing to 2.8 min.", "r²SCAN single point, 19 runs (24 atoms, 96 k-points): 11 to 18 s each on 16 vCPUs (AMD EPYC), summing to 4.3 min.", "r²SCAN DFPT permittivity and Born charges with their ground state (12 atoms, 160 k-points, further k-points of its own for the field's response): 12 s on 16 vCPUs (AMD EPYC).", "phonopy, phonon spectrum and thermal properties from given force constants (12 atoms): 3 s on 4 vCPUs (AMD EPYC).", "phonopy, phonon density of states from given force constants (12 atoms): 3 s on 4 vCPUs (AMD EPYC).", "phonopy, phonon dispersion from given force constants (12 atoms): 2 s on 4 vCPUs (AMD EPYC).", "Together these used 83 vCPU-minutes."]}}